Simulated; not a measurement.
{"formula": "La3Ga3Al2SnO14", "space_group": "P321", "property": "infrared spectrum", "method": {"name": "r²SCAN, from the harmonic vibrations at Γ and the Born charges", "program": "dft", "known_error": "In our tests of r²SCAN on 200 measured infrared and Raman lines of 41 crystals, half of the frequencies were within 1.6% and nine in ten within 7%, soft ones worst, but no intensity was compared with a measurement."}, "notes": ["By symmetry, the optical modes are 10A1, seen in Raman spectra alone; 12A2, seen in infrared spectra alone; and 22E, seen in both Raman and infrared spectra.", "Only a few kinds of bond are examined in naming a mode's motion, so it may also stretch others.", "The lines are at their harmonic, transverse frequencies. Stability away from Γ wasn't calculated. Intensities are areas, averaged over directions and for a mole of the formula as it's written. A relative one has the largest as 100, and is null where symmetry forbids the line. Brackets give the direction of the field that is absorbed. Only the main shares of the kinetic energy are given.", "The values leave out spin–orbit coupling.", "The remaining notes are on the crystal's structure and ground state.", "The gap in r²SCAN is typically 20 to 30% too narrow, by our tests."], "caution": "Some of these results are doubtful; see the notes after them.", "values": {"infrared_active_lines": 34, "strongest_line_cm-1": 548, "its_intensity_km_per_mol": 1654, "total_intensity_km_per_mol": 16317, "highest_polar_longitudinal_frequency_cm-1": 840, "lines": [{"frequency_cm-1": 9, "symmetry": "A2 (∥ c)", "relative_intensity": 16, "raman_active": false, "kinetic_energy": "O 67%, La 25%"}, {"frequency_cm-1": 85, "symmetry": "E (⊥ c)", "relative_intensity": 29, "raman_active": true, "kinetic_energy": "La 81%"}, {"frequency_cm-1": 99, "symmetry": "E (⊥ c)", "relative_intensity": 2, "raman_active": true, "kinetic_energy": "La 62%, Ga 22%"}, {"frequency_cm-1": 104, "symmetry": "A2 (∥ c)", "relative_intensity": 6, "raman_active": false, "kinetic_energy": "O 42%, Sn 28%"}, {"frequency_cm-1": 111, "symmetry": "E (⊥ c)", "relative_intensity": 14, "raman_active": true, "kinetic_energy": "O 34%, Ga 29%, La 26%"}, {"frequency_cm-1": 117, "symmetry": "A1", "relative_intensity": null, "raman_active": true, "kinetic_energy": "La 89%"}, {"frequency_cm-1": 134, "symmetry": "E (⊥ c)", "relative_intensity": 28, "raman_active": true, "kinetic_energy": "La 37%, O 27%, Ga 24%"}, {"frequency_cm-1": 142, "symmetry": "A2 (∥ c)", "relative_intensity": 2, "raman_active": false, "kinetic_energy": "La 72%, Ga 21%"}, {"frequency_cm-1": 158, "symmetry": "E (⊥ c)", "relative_intensity": 11, "raman_active": true, "kinetic_energy": "O 50%, Ga 22%, Sn 16%"}, {"frequency_cm-1": 182, "symmetry": "A2 (∥ c)", "relative_intensity": 8, "raman_active": false, "kinetic_energy": "O 53%, Ga 23%"}, {"frequency_cm-1": 194, "symmetry": "A1", "relative_intensity": null, "raman_active": true, "kinetic_energy": "Ga 56%, O 37%"}, {"frequency_cm-1": 195, "symmetry": "E (⊥ c)", "relative_intensity": 55, "raman_active": true, "kinetic_energy": "O 55%, Sn 19%"}, {"frequency_cm-1": 205, "symmetry": "E (⊥ c)", "relative_intensity": 9, "raman_active": true, "kinetic_energy": "O 44%, La 27%, Ga 15%"}, {"frequency_cm-1": 228, "symmetry": "A1", "relative_intensity": null, "raman_active": true, "kinetic_energy": "O 80%"}, {"frequency_cm-1": 233, "symmetry": "A2 (∥ c)", "relative_intensity": 13, "raman_active": false, "kinetic_energy": "Ga 45%, O 27%, La 15%"}, {"frequency_cm-1": 235, "symmetry": "E (⊥ c)", "relative_intensity": 17, "raman_active": true, "kinetic_energy": "O 63%, Ga 31%"}, {"frequency_cm-1": 251, "symmetry": "E (⊥ c)", "relative_intensity": 34, "raman_active": true, "kinetic_energy": "O 57%, Ga 40%"}, {"frequency_cm-1": 265, "symmetry": "A1", "relative_intensity": null, "raman_active": true, "kinetic_energy": "O 75%, Al 21%"}, {"frequency_cm-1": 284, "symmetry": "E (⊥ c)", "relative_intensity": 4, "raman_active": true, "kinetic_energy": "O 65%, Sn 16%"}, {"frequency_cm-1": 297, "symmetry": "A2 (∥ c)", "relative_intensity": 7, "raman_active": false, "kinetic_energy": "O 39%, Ga 23%, Al 18%"}, {"frequency_cm-1": 307, "symmetry": "E (⊥ c)", "relative_intensity": 4, "raman_active": true, "kinetic_energy": "O 83%"}, {"frequency_cm-1": 312, "symmetry": "A2 (∥ c)", "relative_intensity": 38, "raman_active": false, "kinetic_energy": "O 40%, Sn 29%, Ga 18%"}, {"frequency_cm-1": 318, "symmetry": "E (⊥ c)", "relative_intensity": 8, "raman_active": true, "kinetic_energy": "O 80%"}, {"frequency_cm-1": 344, "symmetry": "A1", "relative_intensity": null, "raman_active": true, "kinetic_energy": "O 72%, Ga 22%"}, {"frequency_cm-1": 386, "symmetry": "E (⊥ c)", "relative_intensity": 54, "raman_active": true, "kinetic_energy": "O 75%, Al 21%"}, {"frequency_cm-1": 394, "symmetry": "E (⊥ c)", "relative_intensity": 63, "raman_active": true, "kinetic_energy": "O 83%"}, {"frequency_cm-1": 451, "symmetry": "E (⊥ c)", "relative_intensity": 6, "raman_active": true, "kinetic_energy": "O 90%"}, {"frequency_cm-1": 492, "symmetry": "E (⊥ c)", "relative_intensity": 83, "raman_active": true, "kinetic_energy": "O 74%"}, {"frequency_cm-1": 505, "symmetry": "A2 (∥ c)", "relative_intensity": 0, "raman_active": false, "kinetic_energy": "O 90%"}, {"frequency_cm-1": 517, "symmetry": "E (⊥ c)", "relative_intensity": 22, "raman_active": true, "kinetic_energy": "O 68%, Al 20%", "motion": "stretches Ga–O"}, {"frequency_cm-1": 548, "symmetry": "A2 (∥ c)", "relative_intensity": 100, "raman_active": false, "kinetic_energy": "O 76%"}, {"frequency_cm-1": 552, "symmetry": "A1", "relative_intensity": null, "raman_active": true, "kinetic_energy": "O 87%"}, {"frequency_cm-1": 576, "symmetry": "E (⊥ c)", "relative_intensity": 0, "raman_active": true, "kinetic_energy": "O 80%"}, {"frequency_cm-1": 577, "symmetry": "A1", "relative_intensity": null, "raman_active": true, "kinetic_energy": "O 93%"}, {"frequency_cm-1": 622, "symmetry": "E (⊥ c)", "relative_intensity": 82, "raman_active": true, "kinetic_energy": "O 89%", "motion": "stretches Ga–O"}, {"frequency_cm-1": 629, "symmetry": "A2 (∥ c)", "relative_intensity": 68, "raman_active": false, "kinetic_energy": "O 86%", "motion": "stretches Ga–O"}, {"frequency_cm-1": 690, "symmetry": "E (⊥ c)", "relative_intensity": 20, "raman_active": true, "kinetic_energy": "O 88%", "motion": "stretches Ga–O"}, {"frequency_cm-1": 698, "symmetry": "A1", "relative_intensity": null, "raman_active": true, "kinetic_energy": "O 97%", "motion": "stretches Ga–O"}, {"frequency_cm-1": 732, "symmetry": "A2 (∥ c)", "relative_intensity": 62, "raman_active": false, "kinetic_energy": "O 80%, Al 18%", "motion": "stretches Al–O"}, {"frequency_cm-1": 734, "symmetry": "A1", "relative_intensity": null, "raman_active": true, "kinetic_energy": "O 80%, Al 19%", "motion": "stretches Al–O"}, {"frequency_cm-1": 749, "symmetry": "E (⊥ c)", "relative_intensity": 72, "raman_active": true, "kinetic_energy": "O 72%, Al 26%", "motion": "stretches Al–O"}, {"frequency_cm-1": 795, "symmetry": "E (⊥ c)", "relative_intensity": 28, "raman_active": true, "kinetic_energy": "O 76%, Al 24%", "motion": "stretches Al–O"}, {"frequency_cm-1": 806, "symmetry": "A2 (∥ c)", "relative_intensity": 20, "raman_active": false, "kinetic_energy": "O 72%, Al 26%", "motion": "stretches Al–O"}, {"frequency_cm-1": 820, "symmetry": "A1", "relative_intensity": null, "raman_active": true, "kinetic_energy": "O 76%, Al 23%", "motion": "stretches Al–O"}]}, "structure": {"cell": {"a": 8.248, "c": 5.129}, "sites": [["La", "3e", 0.4299, 0, 0], ["Ga", "3f", 0.7525, 0, 0.5], ["Al", "2d", "1/3", "2/3", 0.4638], ["Sn", "1a", 0, 0, 0], ["O", "2d", "1/3", "2/3", 0.8024], ["O", "6g", 0.0857, 0.2286, 0.7603], ["O", "6g", 0.1529, 0.6877, 0.3126]], "relaxed_in": "r²SCAN", "starting_structure": "a calculated one from the Materials Project"}, "ground_state": {"method": "r²SCAN", "program": "dft", "energy_above_hull_meV_per_atom": 17, "magnetic_order": "none"}, "notes_on_the_results": {"notes": ["The second strongest line, at 492 cm⁻¹, is 83% as strong as the strongest, so a small error could make them change places.", "The Born charges, as means over directions and each element's atoms, are 4.11 for La, 3.00 for Ga, 2.52 for Al, 3.86 for Sn and −2.16 for O. A line's dipole needn't follow from the mean Born charges, since their principal values run from −2.72 to −1.52 for O.", "The polar mode at 9 cm⁻¹ is so soft that a small error in the forces would move it far.", "The lowest vibration at Γ, at 9 cm⁻¹, is too near zero to tell whether the crystal would distort."]}, "run_times": {"this_property": ["r²SCAN DFPT Γ-point phonons, permittivity and Born charges with their ground state (23 atoms, 36 k-points, further k-points of its own for the field's response): 3.9 min on 4 vCPUs (Intel Xeon Platinum 8488C)."]}}